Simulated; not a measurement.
{"formula": "Sr2Au6ZnSi", "space_group": "R-3m", "property": "orbital make-up of the electronic states", "method": {"name": "r²SCAN, with Löwdin's projections of the states", "program": "our DFT code", "known_error": "In our tests on 61 crystals, our DFT code and VASP agreed within 0.05 eV on a centre and 1 point on a share nine times in ten, but another choice of orbitals often changes a share by 10 to 60% of itself, and typically moves a centre by 0.1 eV, or by 0.3 for an early metal's d and 0.7 for a metal's p."}, "notes": ["Our DFT code projects the states on free atoms' orbitals, made orthogonal by Löwdin's method, and our own script averages over energy, so counts and shares are approximate.", "A shell's centre is the mean energy of the middle 80% of its filled states, over all its element's atoms, and its marks are the means around their 10% and 90% points. Its count includes its share of the bonds, so a formally empty shell has one too.", "In our tests against measurement (in arXiv:1505.05245 and arXiv:2007.11150), r²SCAN put the d states of Zn and Cd 1.6 to 3.2 eV too high.", "Energies are from the Fermi level, and states are counted down to −12 eV, or −17 for Zn 3d and Si 3p. A shell may have gaps between its marks, so its centre is a mean and needn't be a level. Weight in a distant band can pull a mark far out, and the centre too.", "Densities of states are of both spins, and are converged to about 5%, except beside narrow peaks and in dips. Those at the Fermi level are averaged over about 0.1 eV, so beside a steep edge they take in its tail.", "The empty d shell of Sr is projected on for the shares, and not for the counts.", "The d shell of Sr is wide enough to take in part of the neighbours' states, so its weight at the Fermi level can be too high.", "These states are calculated without spin–orbit coupling, which would split Au 5d."], "caution": "Some of these results are doubtful; see the notes after them.", "values": {"filled_shells": {"Au 5d": {"electrons_per_atom": 9.8, "centre_eV": -4.86, "lower_mark_eV": -6.4, "upper_mark_eV": -3.5}, "Zn 3d": {"electrons_per_atom": 10.0, "centre_eV": -7.65, "lower_mark_eV": -8.2, "upper_mark_eV": -6.4}, "Si 3p": {"electrons_per_atom": 3.4, "centre_eV": -4.35, "lower_mark_eV": -7.7, "upper_mark_eV": -1.0}}, "states_at_the_fermi_level_per_eV_per_atom": 0.35, "mean_states_per_eV_per_atom_in_ranges_from_the_fermi_level": {"−1.5 to 0 eV": 0.27, "−0.3 to 0 eV": 0.37, "0 to 0.3 eV": 0.36, "0 to 1.5 eV": 0.39}, "shares_at_the_fermi_level_percent": {"Sr 4d": 25, "Si 3p": 12, "Au 5d": 11, "the rest": 51}, "states_at_the_fermi_level_per_eV_per_atom_of_its_element": {"Sr 4d": 0.45, "Au 5d": 0.067, "Zn 3d": 0.01, "Si 3p": 0.41}}, "structure": {"cell": {"a": 6.701, "c": 17.511}, "sites": [["Sr", "6c", 0, 0, 0.2833], ["Au", "18h", 0.1429, 0.8571, 0.1097], ["Zn", "3a", 0, 0, 0], ["Si", "3b", 0, 0, 0.5]], "relaxed_in": "r²SCAN", "starting_structure": "a calculated one from the Alexandria database"}, "ground_state": {"method": "r²SCAN", "program": "our DFT code", "energy_above_hull_meV_per_atom": 84, "magnetic_order": "none"}, "notes_on_the_results": {"notes": ["Within 1.5 eV of the Fermi level the density of states, per eV and atom and averaged over about 0.1 eV, is highest (0.48) at +1.15 eV. Within 1.5 eV of the Fermi level it is lowest (0.13) at −1.40 eV.", "The rest of the states lies in shells that aren't named, such as most elements' outer s, or in no orbital, as between the atoms. At the Fermi level it is so large that the named shells are a poor description. Most metals' empty p shells aren't projected on, so their neighbours' counts and shares take in part of that weight.", "The remaining notes are on the crystal's structure and ground state.", "The crystal's relaxation began in space group C2/m with 10 atoms in the primitive cell, and ended within 0.03 Å of the higher symmetry of space group R-3m."]}, "run_times": {"this_property": ["Our DFT code, r²SCAN single point with density of states, 2 runs (10 atoms, 384 k-points, 2,156-point k-mesh for the density of states): 96 s to 1.9 min each on 16 vCPUs (Intel Xeon).", "Of these, the runs added for the analysis of the shells (methods run: r²SCAN) used 26 vCPU-minutes.", "Of these, the runs added for the analysis of the Fermi level (methods run: r²SCAN) used 30 vCPU-minutes.", "A calculation may also rest on runs that weren't added for it."]}}